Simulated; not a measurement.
{"property": "how strain changes a hop's barrier", "host": "bixbyite Sc2O3", "formula": "Sc2O3", "defect": "an interstitial Ta", "symbol": "Ta_i", "method": "Plane-wave PAW DFT, in a supercell of 160 sites with one k-point away from Γ, Gaussian smearing of 0.01 eV and no symmetry, at 0 K and without vibrations, dispersion or spin–orbit coupling. The starts are the lowest form and the highest saddle of the lowest path for long-range travel that a search with elastic bands had found in r²SCAN, without strain and with an older build. r²SCAN relaxed the atoms to 0.005 eV/Å without strain, and to 0.01 at each strain of the series. The saddle, to twice those forces, came from a minimum-mode search that tested its curvature and order once but not its ends, and was mostly followed by relaxations across that mode and our own Newton steps along it. HSE06 and PBEsol each moved the atoms again, without strain. Each method has its own lattice and elastic constants, and its cutoff's middle is 570 eV in r²SCAN, 510 eV in HSE06 and 510 eV in PBEsol. Each relaxed cell was searched for lower electronic states, with an open shell's net spin held. A strained one starts from the unstrained structure and magnetic order, so another form may come lower under strain. Dipoles come from the stress less the perfect supercell's, averaged over the defect's own symmetry. Charged formation energies have Kumagai and Oba's correction, with r²SCAN's static permittivity and its slope in the strain. Their dipoles take the band edge's own slope, in place of the program's estimated offset. A barrier is a plain difference of energies.", "known_error": "This kind missed its check against measurements. The main methods missed five measured migration volumes, all small, by 93% of their mean size on average. Only one was in a host with a gap, germanium, where r²SCAN has the right sign but over twice the size. No saddle's anisotropy was checked. A migration volume can depend on the supercell's size, mostly in oxides and Ge. In r²SCAN a larger supercell changed 13 of 77 migration volumes by over 10% and 0.5 Å³, with a median of 19% among those. Ten of them were among the 32 in oxides, and two among the five in Ge.", "definitions": "Strain and stress are positive in tension. The conventional cell's a lies along x and its b in the plane of x and y, and tensors are listed as xx, yy, zz, yz, xz and xy. The elastic dipole is minus the formation energy's slope in the strain, with the atoms' chemical potentials fixed. The relaxation volume is that energy's slope in the pressure, where 1 Å³ is 6.24 meV/GPa. It's the crystal's change of volume at a fixed number of sites. An atom's listed neighbours are only its nearest, and may leave out bonds that are over about a tenth longer. A charged defect's values depend on where its electrons go, and have the Fermi level tied to the valence band's top unless they name the conduction band. Where a strain splits either edge, dipoles and slopes take its mean. The barrier is the saddle's energy over the lowest form's, which needn't lie beside it, and leaves out the defect's formation. The migration dipole is the saddle's less the mean over the lowest form's orientations, and a positive migration volume means that pressure raises the barrier. Under biaxial strain the crystal is a film on the named plane with a free face, and under uniaxial stress a bar along the named direction with free sides, both by linear elasticity. Slopes are for the printed orientation under each equivalent plane or direction. The series takes at each sign the one that lowers the energy most, as if the defect could turn, and does so for the form and the saddle separately, so it gives the easiest copy of this hop, which needn't be enough for long-range travel. The barrier's slopes hold only while a strain splits the lowest form's orientations by less than kT.", "notes": ["By the search, a change of spin on the way could lower the barrier.", "Another saddle on the path lay within 0.15 eV of this one, and could become the highest under strain.", "Another form lay within 0.15 eV of the lowest, and could fall below it under strain.", "This charge needn't be the stable one at a given Fermi level.", "All the methods share a supercell and k-point that needn't have the host's symmetry. Where an unpaired electron has nearly equal orbitals to choose from, that can pick one or turn the dipole."], "host_crystal": {"space_group": "Ia-3", "a_b_c_Å": {"r²SCAN": [9.834, 9.834, 9.834], "HSE06": [9.825, 9.825, 9.825], "PBEsol": [9.788, 9.788, 9.788]}, "volume_per_atom_Å3": {"r²SCAN": 11.89, "HSE06": 11.85, "PBEsol": 11.72}, "bulk_modulus_GPa": {"r²SCAN": 182, "HSE06": 182, "PBEsol": 179}, "elastic_constants_in_r²SCAN_GPa": {"C11": 288, "C12": 129, "C44": 93}, "band_gap_eV": {"r²SCAN": 4.44, "HSE06": 5.71, "PBEsol": 3.86}, "gap_under_pressure_meV_per_GPa": {"r²SCAN": 8.3, "HSE06": 8.1, "PBEsol": 6.1}}, "lowest_form": {"charge": 2, "net_spin_μB": 3, "structure_in_r²SCAN": {"point_group_within_0.04_Å": "3", "in_words": "One Ta lies between the sites, with 6 O at 2.12 to 2.18 Å and 4 Sc at 2.60 to 2.64 Å. The host's other largest moves are Sc by 0.49 Å. The largest moments, in μB, are 1.46 on Ta, 0.27 on Sc, 0.18 on Sc and 0.18 on Sc.", "nearest_atoms_Å": ["Ta 0.00 0.00 0.00", "O 0.14 -2.12 -0.08", "O -2.12 0.08 -0.14", "O 0.08 0.14 2.12", "O 2.16 -0.27 -0.05", "O -0.27 0.05 -2.16", "O 0.05 2.16 0.27", "Sc -1.50 -1.50 1.50", "Sc 1.37 -1.37 -1.79", "Sc -1.37 1.79 -1.37", "Sc 1.79 1.37 1.37"]}, "Bader_charges_and_volumes_in_r²SCAN": "Ta +1.87 e and 11.8 Å³; the perfect host's O -1.40 e and 14.1 Å³; the perfect host's Sc +2.10 e and 8.6 Å³", "elastic_dipole_eV": {"r²SCAN": [15.2, 15.2, 15.2, 0.4, 0.4, -0.4], "HSE06": [15.1, 15.1, 15.1, 0.4, 0.4, -0.4], "PBEsol": [14.8, 14.8, 14.8, 0.3, 0.3, -0.3]}, "relaxation_volume_Å3": {"r²SCAN": 13.4, "HSE06": 13.2, "PBEsol": 13.3}, "relaxation_volume_with_the_Fermi_level_at_the_conduction_band_Å3": {"r²SCAN": 16.0, "HSE06": 15.8, "PBEsol": 15.2}}, "saddle": {"charge": 2, "net_spin_μB": 3, "structure_in_r²SCAN": {"point_group_within_0.04_Å": "2", "in_words": "One Ta has 2 O at 1.95 Å, 2 O at 2.14 Å, 2 O at 2.35 Å and 1 Sc at 2.49 Å, and lies 0.32 Å from a site of Sc, which in the perfect crystal has 6 neighbours at a mean 2.12 Å. One Sc lies between the sites, with 4 O at 1.98 to 2.10 Å, 2 O at 2.34 Å, 1 Ta at 2.49 Å and 4 Sc at 2.70 to 2.71 Å. The largest moments, in μB, are 1.10 on Ta, 0.60 on Sc, 0.14 on Sc and 0.14 on Sc.", "nearest_atoms_Å": ["Ta 0.00 -1.25 0.00", "Sc 0.00 1.25 0.00", "O -0.90 -2.54 1.14", "O 0.91 -2.54 -1.14", "O -0.99 2.59 -1.06", "O 0.99 2.59 1.06", "O 1.40 0.22 -1.18", "O -1.40 0.23 1.19", "O -1.18 -0.18 -1.43", "O 1.18 -0.18 1.43", "Sc 2.67 1.17 0.37", "Sc -0.01 1.13 -2.70", "Sc -2.67 1.17 -0.37", "Sc 0.01 1.14 2.70"]}, "Bader_charges_and_volumes_in_r²SCAN": "Ta +2.22 e and 13.0 Å³; Sc +1.51 e and 8.7 Å³", "elastic_dipole_eV": {"r²SCAN": [19.2, 25.0, 20.3, 0.0, 0.1, 0.0], "HSE06": [19.2, 25.3, 19.5, 0.0, 0.0, 0.0], "PBEsol": [18.9, 24.5, 20.1, 0.0, 0.8, 0.0]}, "relaxation_volume_Å3": {"r²SCAN": 18.9, "HSE06": 18.7, "PBEsol": 18.9}, "relaxation_volume_with_the_Fermi_level_at_the_conduction_band_Å3": {"r²SCAN": 21.6, "HSE06": 21.3, "PBEsol": 20.9}}, "hop": {"largest_moves_between_its_ends": "Ta by (0.6, 0.0, 0.5) Å", "barrier_eV": {"r²SCAN": 2.12, "HSE06": 2.24, "PBEsol": 1.99}, "migration_dipole_eV": {"r²SCAN": [4.0, 9.7, 5.1, 0.0, 0.1, 0.0], "HSE06": [4.1, 10.2, 4.4, 0.0, 0.0, 0.0], "PBEsol": [4.1, 9.7, 5.2, 0.0, 0.8, 0.0]}, "migration_volume_Å3": {"r²SCAN": 5.5, "HSE06": 5.5, "PBEsol": 5.6}, "slopes_of_the_barrier": {"meV_per_%_of_biaxial_strain": {"(0 0 1)": {"r²SCAN": -91, "HSE06": -104, "PBEsol": -89}, "(0 1 0)": {"r²SCAN": -3, "HSE06": 4, "PBEsol": -4}, "(1 0 0)": {"r²SCAN": -112, "HSE06": -110, "PBEsol": -112}}, "meV_per_%_of_strain_under_uniaxial_stress": {"[1 1 0], [1 -1 0]": {"r²SCAN": -35, "HSE06": -39, "PBEsol": -34}, "[1 0 -1]": {"r²SCAN": 1, "HSE06": 1, "PBEsol": 8}, "[1 0 1]": {"r²SCAN": -3, "HSE06": 2, "PBEsol": -11}, "[0 1 -1], [0 1 1]": {"r²SCAN": -43, "HSE06": -42, "PBEsol": -42}}}, "classical_rates_with_an_assumed_prefactor_of_1e13_per_s": {"at_400_°C": {"log10_of_hops_per_s": {"r²SCAN": -2.9, "HSE06": -3.8, "PBEsol": -1.9}, "factor_at_1_GPa_of_pressure": {"r²SCAN": 0.55, "HSE06": 0.55, "PBEsol": 0.54}, "range_of_the_methods_in_decades": 1.9}}}, "agreement_of_the_methods": "Each of the defect's volumes and slopes has 3 methods. Of the 10 that aren't close to zero, they differ on the sign of 1 (the uniaxial slope for the barrier on [1 0 1]), and their range is a median 3% of the largest size.", "series_in_r²SCAN": {"hydrostatic_pressure": {"volume_change_%": [-1.5, 0.0, 1.5], "pressure_GPa": [2.83, 0.0, -2.64], "lowest_form": {"mean_distance_from_Ta_to_its_6_nearest_O_Å": [2.141, 2.149, 2.156]}, "saddle": {"mean_distance_from_Ta_to_its_4_nearest_O_Å": [2.037, 2.044, 2.051]}, "barrier_eV": [2.22, 2.125, 2.032]}, "biaxial_strain_on_(0 0 1)_unless_another_is_named": {"strain_%": [-2.0, -1.0, 0.0, 1.0, 2.0], "stress_GPa": [-6.42, -3.11, 0.0, 2.92, 5.64], "volume_change_per_unit_strain": 1.1, "lowest_form": {"mean_distance_from_Ta_to_its_6_nearest_O_Å": [2.138, 2.143, 2.149, 2.154, 2.159]}, "saddle": {"plane": ["(0 1 0)", "(0 1 0)", null, "(1 0 0)", "(1 0 0)"], "mean_distance_from_Ta_to_its_4_nearest_O_Å": [2.041, 2.043, 2.044, 2.051, 2.058]}, "barrier_eV": [2.092, 2.118, 2.125, 2.004, 1.865]}, "uniaxial_stress_along_[1 1 0]_unless_another_is_named": {"strain_%": [-1.0, 0.0, 1.0], "stress_GPa": [-2.34, 0.0, 2.25], "volume_change_per_unit_strain": 0.42, "lowest_form": {"direction": ["[1 1 0]", null, "[1 -1 0]"], "mean_distance_from_Ta_to_its_6_nearest_O_Å": [2.147, 2.149, 2.152]}, "saddle": {"direction": ["[1 0 -1]", null, "[0 1 -1]"], "mean_distance_from_Ta_to_its_4_nearest_O_Å": [2.045, 2.044, 2.047]}, "barrier_eV": [2.124, 2.125, 2.086]}}, "run_times": ["r²SCAN relaxation and search for lower states of the perfect supercell, in the DFT code (160 atoms): 311 s on 8 vCPUs (AMD EPYC).", "r²SCAN relaxation and search for lower states, in the DFT code (161 atoms): 513 s on 8 vCPUs (AMD EPYC 9755).", "r²SCAN relaxations and searches for lower states under strain of the perfect supercell, in the DFT code, 8 runs (160 atoms): 413 to 1,122 s each on 8 vCPUs (AMD EPYC).", "r²SCAN relaxations and searches for lower states under strain, in the DFT code (161 atoms): 3,706 s on 8 vCPUs (AMD EPYC 9755).", "r²SCAN saddle search and search for lower states, in the DFT code (161 atoms): 5,390 s on 8 vCPUs (AMD EPYC 9755).", "r²SCAN saddle searches and searches for lower states under strain, in the DFT code (161 atoms): 7,810 s on 8 vCPUs (AMD EPYC 9755).", "HSE06 relaxation and search for lower states of the perfect supercell, in the DFT code (160 atoms): 33 s on one H200.", "HSE06 relaxation and search for lower states, in the DFT code (161 atoms): 43 s on one H100.", "HSE06 saddle search and search for lower states, in the DFT code (161 atoms): 45 s on one H100.", "PBEsol relaxation and search for lower states of the perfect supercell, in the DFT code (160 atoms): 114 s on 8 vCPUs (AMD EPYC).", "PBEsol relaxation and search for lower states, in the DFT code (161 atoms): 254 s on 8 vCPUs (AMD EPYC 9755).", "PBEsol saddle search and search for lower states, in the DFT code (161 atoms): 5,701 s on 8 vCPUs (AMD EPYC 9755)."]}